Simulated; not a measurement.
{"formula": "BaSrCu2O4", "space_group": "Amm2", "property": "surface energy and band edges", "of": {"face": "(1 1 0)", "termination": "BaSrCu2O4, with BaSrCu2O4 at 1.37 Å beneath it as cut"}, "method": {"name": "r²SCAN on a slab", "program": "dft", "known_error": "Magnets with a gap are untested, and on ten faces of other crystals ionisation energies were on average 0.8 eV too low in r²SCAN and 0.4 eV off in HSE06, and up to 1.7 and 1.1 too low."}, "notes": ["The slab was started in the crystal's magnetic order, and no other was tried at the face.", "The band edges are the crystal's own, and leave out the face's states in the gap.", "The moments are sizes, for each element's outermost atoms, however deep those lie. Each is within a sphere whose radius is about 0.4 of its atom's shortest bond, so a change in that bond at the face changes the value by that alone.", "The slab's atoms weren't shaken in DFT, so any distortion that orders the orbitals at the face may have been missed. In our tests with a U on six faces whose ions have a choice of orbitals, shaking lowered two surface energies, by 12 and 23%.", "The slab is bare and stoichiometric. A learned potential (PET-OMat) chose its cut and starting positions, from which r²SCAN relaxed it, with its middle held. A reconstruction may have been missed.", "The remaining notes are on the crystal's structure and ground state.", "r²SCAN can choose the wrong magnetic order, or give one to a crystal that really has none."], "caution": "Some of these results are doubtful; see the notes after them.", "structure": {"cell": {"a": 3.974, "b": 3.785, "c": 16.406}, "sites": [["Ba", "2a", 0, 0, 0], ["Sr", "2b", 0.5, 0, 0.3319], ["Cu", "2a", 0, 0, 0.7288], ["Cu", "2b", 0.5, 0, 0.6064], ["O", "2a", 0, 0, 0.6151], ["O", "2a", 0, 0, 0.8427], ["O", "2b", 0.5, 0, 0.4887], ["O", "2b", 0.5, 0, 0.7226]], "relaxed_in": "r²SCAN", "starting_structure": "a calculated one from the Open Quantum Materials Database", "slab": {"atoms": 192, "thickness_A": 16.4, "surface_cell": {"a": 5.49, "b": 32.81, "gamma": 90.0}}}, "values": {"surface_energy_J_per_m2": 0.64, "ionisation_energy_eV": 3.72, "electron_affinity_eV": 2.74, "gap_at_face_eV": 0.39, "filled_surface_states_above_valence_top_eV": 0.17, "empty_surface_states_below_conduction_bottom_eV": 0.42, "tensile_surface_stress_averaged_over_directions_N_per_m": 1.2, "outer_atoms_move_out_from_slab_middle_A": {"O": {"least": -0.38, "greatest": -0.03}, "Cu": -0.18, "Sr": -0.24, "Ba": 0.12}, "moment_within_spheres_of_topmost_atoms_μB": {"Cu": 0.15}, "their_moment_within_spheres_in_the_crystal_μB": {"Cu": 0.48}}, "ground_state": {"method": "r²SCAN", "program": "dft", "energy_above_hull_meV_per_atom": 21, "magnetic_order": "antiferromagnetic"}, "notes_on_the_results": {"notes": ["HSE06 wasn't run on this slab, and so gives no band edges, but it gives the crystal a gap of 3.11 eV.", "The cut breaks 6.7 Ba–O (2.67 to 2.75 Å), 6.7 Sr–O (2.61 to 2.75 Å) and 4.4 Cu–O (1.99 to 2.00 Å) bonds per nm², for the two new faces together.", "Another cut of this face, which the learned potential puts about as low or lower, wasn't calculated to the end or failed a check.", "The remaining notes are on the crystal's structure and ground state.", "Without a U, the gap in r²SCAN of a compound with moments on an open d shell can be several times too narrow."]}, "run_times": {"this_property": ["The learned potential PET-OMat, first guess at the structure, which DFT may not use (16 atoms): 11 s on 4 vCPUs (AMD EPYC).", "The learned potential PET-OMat, screening and relaxations of candidate slabs, 4 runs: from 59 s (at most 96 atoms, 1 face) to 3.6 min (at most 96 atoms, 13 faces) on 16 vCPUs, summing to 7.9 min.", "r²SCAN relaxation in a fixed cell, 8 runs (spin-polarised, cell with vacuum): from 76 s (32 atoms, 25 k-points, 4 steps) to 14 min (128 atoms, 5 k-points, 6 steps) on 16 vCPUs (Intel Xeon), summing to 38 min.", "r²SCAN relaxation in a fixed cell, 2 runs (192 atoms, 5 k-points, spin-polarised, cell with vacuum): 14 min (7 steps) and 14 min (6 steps) on 32 vCPUs (Intel Xeon).", "r²SCAN single point, 19 runs (spin-polarised): from 26 s (32 atoms, 9 k-points, cell with vacuum) to 29 min (192 atoms, 6 k-points, cell with vacuum) on 16 vCPUs, summing to 1.7 h.", "r²SCAN single point with band energies, 6 runs (spin-polarised): from 18 s (16 atoms, 96 k-points, bands at 1 k-point) to 63 min (192 atoms, 6 k-points, bands at 14 k-points, cell with vacuum) on 16 vCPUs, summing to 2.3 h.", "r²SCAN single point with band energies (16 atoms, 36 k-points, bands at 1 k-point, spin-polarised): 42 s on 4 vCPUs (Intel Xeon).", "HSE06 single point with band energies (16 atoms, 36 k-points, bands at 7 k-points, spin-polarised): 1.9 min on 16 vCPUs (Intel Xeon).", "HSE06 single point, 3 runs (spin-polarised, cell with vacuum): from 2.3 min (32 atoms, 9 k-points) to 8.6 min (48 atoms, 6 k-points) on 16 vCPUs (Intel Xeon), summing to 18 min.", "Together these used 98 vCPU-hours.", "These runs were for 5 cuts of its faces together."]}}